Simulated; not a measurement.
{"formula": "ZnSeO4", "space_group": "Pnma", "property": "spin–orbit splittings at the band edges", "method": {"name": "r²SCAN with spin–orbit coupling", "program": "dft", "known_error": "In our tests on 11 semiconductors with no atom heavier than tellurium, r²SCAN's split-off energies were typically 5% under the measured ones (in Carrier and Wei, arXiv:cond-mat/0403409), while its gaps are usually too narrow, and its spin splittings have had only one test against measurement (Sakano et al., arXiv:1205.3005)."}, "notes": ["The bands, and so the gap, were made self-consistent with spin–orbit coupling, with no atom moved.", "The crystal has an inversion, which with time reversal keeps every level twofold, so no band's spins are split.", "The remaining notes are on the crystal's structure and ground state.", "The gap in r²SCAN is typically 20 to 30% too narrow, by our tests."], "values": {"r²SCAN_gap_without_the_coupling_eV": 3.08, "r²SCAN_gap_with_the_coupling_eV": 3.08, "valence_top_at": "Γ", "conduction_bottom_at": "Γ", "valence_spin_splitting_meV": 0, "valence_spin_splitting_coefficient_α_eV_Å": 0, "conduction_spin_splitting_meV": 0, "conduction_spin_splitting_coefficient_α_eV_Å": 0}, "structure": {"cell": {"a": 9.038, "b": 6.732, "c": 4.917}, "sites": [["Zn", "4a", 0, 0, 0], ["Se", "4c", 0.1803, 0.25, 0.4703], ["O", "4c", 0.1233, 0.25, 0.7899], ["O", "4c", 0.3646, 0.25, 0.4358], ["O", "8d", 0.1246, 0.045, 0.3241]], "relaxed_in": "r²SCAN", "starting_structure": "a calculated one from the Materials Project"}, "ground_state": {"method": "r²SCAN", "program": "dft", "energy_above_hull_meV_per_atom": 0, "magnetic_order": "none"}, "notes_on_the_results": {"notes": ["Without the coupling, neither edge is a threefold level that lies clear of the other bands, so no split-off energy is given."]}, "run_times": {"this_property": ["r²SCAN+SOC single point with band energies (24 atoms, 36 k-points, with a search for the band edges over many further k-points): 16 s on 16 vCPUs (AMD EPYC)."]}}